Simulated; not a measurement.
{"formula": "CsHgCdF6", "space_group": "C2/m", "property": "band gap", "method": {"name": "HSE06, without phonons or spin–orbit coupling, but for the values that name the coupling", "program": "dft", "known_error": "We have no test on such magnets, and in our tests on 44 magnetic insulators of 3d metals HSE06 missed the measured gap by 0.7 eV on average."}, "notes": ["Whether the gap is direct is judged in the zone of the magnetic cell, which is twice as large as the crystal's primitive cell and folds its bands.", "That is with the moments along c, and is only an estimate, since a magnet's band edges may be other states in the two methods.", "The remaining notes are on the crystal's structure and ground state.", "r²SCAN can choose the wrong magnetic order, or give one to a crystal that really has none."], "caution": "The crystal's structure or ground state is in some doubt; see the notes after the results.", "structure": {"cell": {"a": 12.897, "b": 8.027, "c": 7.875, "beta": 124.8}, "sites": [["Cs", "4i", 0.3586, 0, 0.6245], ["Hg", "4e", 0.25, 0.25, 0], ["Cd", "2a", 0, 0, 0], ["Cd", "2c", 0, 0, 0.5], ["F", "4i", 0.0781, 0, 0.3218], ["F", "4i", 0.2037, 0, 0.1074], ["F", "8j", 0.0823, 0.2972, 0.9627], ["F", "8j", 0.1514, 0.1937, 0.6788]], "relaxed_in": "r²SCAN", "starting_structure": "a calculated one from the Alexandria database"}, "values": {"band_gap_eV": 1.91, "gap_type": "indirect, but nearly direct", "least_direct_gap_eV": 1.92, "band_gap_with_spin_orbit_eV": 1.89, "sizes_of_the_largest_moments_within_atomic_spheres_μB": {"Hg": 0.34, "F": 0.17}}, "ground_state": {"method": "r²SCAN", "program": "dft", "energy_above_hull_meV_per_atom": 42, "band_gap_eV": 0.73, "band_gap_with_spin_orbit_eV": 0.72, "magnetic_order": "antiferromagnetic"}, "notes_on_the_results": {"notes": ["The gap with spin–orbit coupling is HSE06's, less the 0.02 eV that the coupling takes from the gap in r²SCAN on this structure.", "The remaining notes are on the crystal's structure and ground state.", "The crystal's relaxation began in space group Imma with 18 atoms in the primitive cell, and didn't keep that symmetry.", "Against the structure on which the magnetic orders were first compared, the lowest one's relaxation strains the crystal by up to 2.5% and shifts atoms by up to 1.21 Å."]}, "run_times": {"this_property": ["HSE06 single point with band energies (36 atoms, 15 k-points, bands at 5 k-points, spin-polarised): 56 s on 32 vCPUs (Intel Xeon)."]}}